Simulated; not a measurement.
{"property": "core-level binding energies and their shifts (XPS)", "surface": "hydroxylated hexagonal La₂O₃(0001), with 10.0 OH per nm²", "species": "HCl (hydrogen chloride), after a reaction on the surface. It is split into Cl (bonded to the surface's La) and H (bonded to the surface's O). Within the adsorbate 1 Cl–H bond opened. Within the slab 1 O–H bond opened and 1 O–H bond formed.", "structure_from": "r²SCAN+rVV10 in our DFT code relaxed it, after a search with a learned potential. That search was for the whole adsorbate and met this product on the way, so other products may lie lower, and the barrier to it wasn't calculated. In that functional it lies at -2.22 eV from the clean slab and the free adsorbate.", "series": ["Core levels of the products of the adsorption of the hydrides of Si, P, S and Cl on hydroxylated hexagonal La₂O₃(0001), with 10.0 OH per nm², changing the element", "Core levels of the products of the adsorption of the hydrogen halides on hydroxylated hexagonal La₂O₃(0001), with 10.0 OH per nm², changing the halogen", "Core levels of the products of the adsorption of HCl on hydroxylated crystalline oxides, changing the oxide", "Core levels of the products of the adsorption of HCl on hexagonal La₂O₃(0001), changing how the surface is ended"], "slab": "The slab was cut from the bulk crystal, with 2 layers of five planes, of which the lowest is held. Water was split on it, at places that were sought with the learned potential PET-MAD and ranked in r²SCAN+rVV10. Its top layer is an oxyhydroxide, with one OH in twelve buried. Its back is bare and relaxed. Here its cell has 60 O, 36 La, 13 H and Cl in all, on 1.20 nm², which makes 0.83 of the added species per nm². The ending has many forms. This is the lowest that a search found in this cell, and an adsorbate may bring about a lower one. The clean face is metastable, as a rearranged form of a slab of 108 atoms lies about 0.2 eV lower in r²SCAN+rVV10.", "definition": "A binding energy is the energy that takes one electron out of that atom's core shell, with the other electrons relaxed and the nuclei held, as in the main line of an X-ray photoelectron spectrum (XPS). It counts from the clean face's vacuum level, with the substrate's own lines held where they are on the clean face, as spectra are aligned in practice. A measured spectrum counts from the sample's Fermi level, and so lies several eV lower, so it's the distances between the lines here, the substrate's included, that compare with one. A shift is this line less the other, so that a positive one is a higher binding energy. Its initial-state part is the change in the depth of the shell's Kohn–Sham level without a hole, and its final-state part is the rest, which is negative where the hole is better screened. Satellites, multiplets and vibrations are left out.", "method": "Plane-wave PAW DFT in VASP 6.6.1, in r²SCAN, HSE06 and PBEsol, all on that one structure, with a cutoff of 450 eV, real-space projectors, Gaussian smearing of 0.05 eV, the Γ point, and the Coulomb kernel cut off across the vacuum. The PAW files are O, La, H and Cl_GW. Each energy is the difference of two self-consistent total energies, with and without the hole (ΔSCF). The hole is spherical and has no spin, and the rest of the core is frozen. The runs have no spin. The electron leaves the slab. Our own classical correction turns the thin slab, with a hole in every cell, into a thick solid with one hole. It treats the hole as a charge in a layered dielectric (after Komsa and Pasquarello, Phys. Rev. Lett. 110, 095505, 2013), whose permittivity is the slab's own answer to a field in r²SCAN. With a hole the bands' fillings are held, with few or no empty bands, so VASP's warnings of too few bands and of their order are expected. The energy is minimised until a step gains under 3 meV, or for at most 16 steps (twice, if those still gain over 30), in PBEsol from the ground state's orbitals, and then in each other functional from the last one's. That aims at the state which grows out of the ground state, though where the hole pulls an empty level down, electrons can drift into it. Charges are Bader's, from critic2, and count the hole's own. They're only a rough guide to a shift, since a hole makes its atom's basin swell, and the border between two atoms of one element moves easily. So a species' gain of Bader electrons overstates what the hole draws from the slab, most of all where its atom is bonded to the surface. A bond here is a distance within about 0.4 Å of the sum of two covalent radii.", "scale": "The calculation gives only differences, so each functional is made to match one measured line of each element, which no shift depends on: Cl 2p3/2 at 207.39 eV in HCl gas (as given by Beach, 1985); O 1s at 539.9 eV in H2O gas (as given by Ozaki et al., 2016).", "known_errors": "Our lab check was on OH, water and small molecules on oxides, half of them on TiO₂. r²SCAN missed 14 measured shifts between two lines of one element in one sample by 0.30 eV on average, or 11% of their mean size (HSE06 by 0.31 eV and PBEsol by 0.29 eV), and by 1.1 at most, and had the right sign in 14 of the 14 of 0.2 eV or more. It missed 4 distances between lines of unlike elements by 0.34 eV on average, or 0.16% (HSE06 by 0.26 eV and PBEsol by 0.53 eV), and by 0.5 at most. That met our own marks. It had no case like this one, with such a species on this sort of substrate, so these values' errors may be larger. On the molecules by which we chose the PAW files, r²SCAN's shifts differed on average from those of all-electron PySCF, whose whole core relaxes, by 0.09 eV for Cl (3%; 7 molecules; 0.03 eV in the final-state part alone) and 0.03 eV for O (2%; 8 molecules; 0.05 eV in the final-state part alone). In tests on a few insulators and semiconductors, a line moved by 0.03 eV on average and 0.16 at most with the holes twice as far apart, at the same coverage (21 holes, in PBEsol); by 0.03 eV on average and 0.10 at most with a thicker slab (9 holes, in PBEsol); by 0.01 eV on average and 0.08 at most with a finer k-mesh (15 holes, in PBEsol); by 0.03 eV on average and 0.13 at most with a cutoff of 600 eV and exact projectors (9 holes, in r²SCAN). Between our thin slabs of one compound, the distance of the substrate's own lines from each other varies by up to about 0.4 eV (0.7 in SrTiO₃). No shift of a surface species from a free molecule was checked against measurements, and such a one also has the error of the face's vacuum level. The lines are for this coverage, and include the field of the species in the other cells. In three PBEsol tests outside metals, a quarter of the coverage moved a line by 0.14 to 0.37 eV, or 14 to 27% of the species' change to the vacuum level. A line also depends on its structure: bonds 0.02 Å shorter moved one molecule's Hf 4f by 0.22 eV.", "not_calculated": "La's line, which charge transfer splits in two.", "substrate": {"about": "Its own lines are of a hole on one atom near the clean slab's middle, which is only 6 Å under its outermost atoms, moved by their initial-state shifts to the mean of that element's atoms there.", "doubt": "The energy of the hole in O was slow to settle, so such a line, and the shifts from it, are less sure.", "binding_energy_eV": {"O 1s": {"r²SCAN": 532.08, "HSE06": 532.0, "PBEsol": 532.34}}, "standard_deviation_of_those_atoms'_levels_in_r²SCAN_eV": {"O": 0.11}, "electronic_permittivity_in_the_slab's_middle_in_r²SCAN": 4.2, "change_of_the_vacuum_level_from_the_clean_face's_in_r²SCAN_eV": 0.77}, "lines": [{"line": "Cl 2p3/2", "atom": "Cl1", "which_is": "Cl, bonded to 2 La of the surface", "atoms_like_it_with_itself": 1, "bond_lengths_ang": {"surface La": [3.13, 3.25]}, "hydrogen_bonds": ["accepted from O, 2.39 Å from the H", "accepted from O, 2.32 Å from the H"], "height_over_the_clean_face's_outermost_heavy_atom_ang": 0.8, "doubt": "Its energy was slow to settle, as La₂O₃'s is without a hole too, and so is a little less sure.", "binding_energy_eV": {"r²SCAN": 201.71, "HSE06": 201.68, "PBEsol": 201.79}, "shifts": [{"from": "free HCl's Cl bonded to H", "eV": {"r²SCAN": -5.68, "HSE06": -5.71, "PBEsol": -5.6}, "initial-state_part_in_r²SCAN_eV": -3.09, "final-state_part_in_r²SCAN_eV": -2.59}], "in_r²SCAN": {"bader_charge_without_and_with_the_hole_e": [-0.8, 0.0], "species'_gain_of_bader_electrons_with_the_hole": 0.19, "correction_for_the_hole's_images_already_included_eV": 3.1}}, {"line": "O 1s", "atom": "O2", "which_is": "surface O bonded to 2 H and 2 La", "atoms_like_it_with_itself": 1, "bond_lengths_ang": {"H": [0.98, 1.02], "La": [2.6, 3.05]}, "hydrogen_bonds": ["donated to O, 1.55 Å from the H", "donated to O, 1.94 Å from the H"], "height_over_the_clean_face's_outermost_heavy_atom_ang": 0.3, "doubt": "Its energy was slow to settle, as La₂O₃'s is without a hole too, and so is a little less sure.", "binding_energy_eV": {"r²SCAN": 536.17, "HSE06": 536.16, "PBEsol": 536.06}, "shifts": [{"from": "the substrate's own line", "eV": {"r²SCAN": 4.08, "HSE06": 4.16, "PBEsol": 3.72}, "initial-state_part_in_r²SCAN_eV": 2.1, "final-state_part_in_r²SCAN_eV": 1.98}], "in_r²SCAN": {"bader_charge_without_and_with_the_hole_e": [-1.37, -0.86], "correction_for_the_hole's_images_already_included_eV": 3.0}}], "agreement_of_the_functionals": {"shifts_whose_sign_they_agree_on": 2, "shifts_whose_sign_they_disagree_on": 0, "their_mean_span": "0.27 eV, or 6% of the shifts' mean size"}, "clean_face's_top_atoms'_binding_energies_in_r²SCAN_eV": ["O bonded to H and 2 La, 0.0 Å deep: 534.17", "O bonded to H and 3 La, 0.3 Å deep: 534.66", "O bonded to 4 La, 2.4 Å deep: 532.16", "O bonded to 6 La, 3.3 Å deep: 531.82", "O bonded to 5 La, 3.2 Å deep: 531.90"], "structure": {"about": "In Å, with z along the outward normal. The atoms with lines are numbered, and the rest of the species and the slab's nearest atoms follow.", "cell_ang": [[11.786, 0.0, 0.0], [-5.893, 10.207, 0.0], [0.0, 0.0, 23.0]], "atoms": ["Cl1 0.00 0.00 0.00", "O2 -4.58 5.24 -0.49", "H -4.29 6.17 -0.49", "H -5.60 5.28 -0.40", "H -4.65 8.37 -0.68", "H -7.28 8.41 -0.77", "O -7.09 5.41 -0.82", "La -3.87 3.68 -2.45", "H -1.93 4.82 -0.64", "H 1.60 2.17 -0.24", "H -5.94 2.93 -0.14", "O -4.29 7.87 -1.43", "H -1.80 2.21 -0.23", "O -1.80 5.17 -1.53", "O -5.94 2.61 -1.05", "La -6.01 6.68 -2.77", "La 2.03 0.32 -2.36", "H -7.63 6.02 -0.33", "O -7.64 8.13 -1.62", "La -2.17 0.33 -2.40", "O -5.97 4.34 -3.35", "O 1.91 2.45 -1.11", "O -0.06 0.94 -3.22", "O -2.05 2.43 -1.13"]}, "run_times": ["the ground state of a slab in VASP, in PBEsol and then r²SCAN and then HSE06, with its answer to a field (110 atoms): 3,341 s on 16 vCPUs (Intel Xeon).", "a core hole of a slab in VASP, in PBEsol and then r²SCAN and then HSE06, 2 runs (110 atoms): 1,818 to 2,579 s each on 16 vCPUs (AMD EPYC, Intel Xeon)."]}